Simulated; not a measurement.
{"formula": "BaSe", "space_group": "Fm-3m", "property": "the gap in a hybrid that is tuned to an exact condition in this crystal", "method": {"name": "an optimally tuned hybrid, starting from the crystal as relaxed in r²SCAN+rVV10", "program": "Our DFT code; Quantum ESPRESSO 7.5 and the patched development version 8.0dev_s227 for the tuning; Wannier90 4.0.3", "run_in": "an optimally tuned hybrid with spin–orbit coupling", "in_general": "It is a PBE-based variant of Wing et al.'s hybrid (arXiv:2012.03278). Exact exchange has a share 1/ε∞ at long range. At short range it is tuned until removing an electron from a valence Wannier function costs its level's depth. Elements beyond Ni bring spin–orbit coupling. On 16 simple solids' measured cells, ours missed measured gaps by 0.13 eV on average, 0.4 at worst, allowing for omitted zero-point motion. Quantum ESPRESSO gives the energies, Wannier90 the function, pydefect the images' term and our DFT code the bands. Our own scripts find the share and the function's level and spread, and take spin–orbit coupling and off-mesh edges from a simpler hybrid.", "caveats": ["With r²SCAN's permittivity in place of a hybrid's, this version's gaps lay 0.1 eV under the published method's on average in 16 solids, and 0.3 eV under at most."]}, "notes": ["The crystal as relaxed in r²SCAN+rVV10 was calculated, with no atom moved, in a hybrid based on PBE whose share of exact exchange changes smoothly with the distance between electrons, from one value to another, and is half-way at 1.3 Å. That distance, set by a range parameter of 0.2 per bohr, is held fixed. Quantum ESPRESSO and Wannier90 tuned the share, and our DFT code gave the bands.", "The share at short range was tuned on a Wannier function of the topmost isolated valence bands (3 per formula unit), the one whose mean level was highest in a first trial. Its centre is at Se, and its spread is 2.85 Å²."], "values": {"band_gap_by_the_optimally_tuned_hybrid_in_eV": 3.45, "excess_of_the_least_direct_gap_over_the_band_gap_by_the_optimally_tuned_hybrid_in_eV": 0.22, "tuned_share_of_exact_exchange_at_short_range_in_%": 38.8, "spread_of_the_Wannier_function_that_it's_tuned_on_in_Å²": 2.85}, "structure": {"cell": {"a": 6.608}, "sites": [["Ba", "4a", 0, 0, 0], ["Se", "4b", 0.5, 0.5, 0.5]], "relaxed_in": "r²SCAN+rVV10", "starting_structure": "a measured one from the Crystallography Open Database"}, "notes_on_the_results": {"notes": ["At long range the share is 20.9%, the inverse of the electronic permittivity, which by perturbation theory in r²SCAN is 4.79.", "In exact theory, taking an electron out of the highest filled level costs just that level's depth. A solid's bands are too spread out to show whether a hybrid obeys this, so it is asked of the function. In a cell of 26 atoms, with 0.44 eV added for the hole's periodic images, taking the electron out cost 0.18 eV more than the depth at a share of 28%, and 0.01 eV more than the depth at a share of 38%. A straight line through those gives the tuned share, 38.8%. An error of a tenth in the images' term would move that by 2.6 points.", "Band gap in the tuned hybrid, with spin–orbit coupling: 3.45 eV, indirect, from Γ to X. The least direct gap is 3.67 eV, at X. Without the coupling the band gap is 3.60 eV."]}, "run_times": {"this_calculation": ["Our DFT code, r²SCAN DFPT permittivity and Born charges with their ground state (2 atoms, 6×6×6 k-mesh, 6×6×6 k-mesh for the field's response in a reduced basis): 19 s on 4 vCPUs (Intel Xeon).", "pydefect, image-charge correction: 1 s on 4 vCPUs (Intel Xeon).", "Our DFT code, PBE-based global hybrid single point with band energies (2 atoms, 5×5×5 k-mesh, bands at 2 k-points): 6 s on 16 vCPUs (Intel Xeon).", "Our DFT code, range-separated hybrid single point (2 atoms, 5×5×5 k-mesh): 5 s on 16 vCPUs (Intel Xeon).", "Our DFT code, r²SCAN+SOC single point with band energies (2 atoms, 5×5×5 k-mesh, with a search for the band edges over many further k-points): 8 s on 4 vCPUs (Intel Xeon).", "Our DFT code, PBE-based global hybrid+SOC single point with band energies (2 atoms, 5×5×5 k-mesh, bands at 1 k-point): 21 s on 16 vCPUs (Intel Xeon)."]}}